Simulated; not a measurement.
{"formula": "Ag2IrF6", "space_group": "C2/m", "property": "a calculation that gave no result", "of": {"calculation": "small strains"}, "method": {"name": "small strains, for the crystal as relaxed in r²SCAN", "program": "The DFT code for the ground state"}, "notes": ["The remaining notes are on the crystal's structure and ground state.", "The ground state's two gaps alone don't show whether spin–orbit coupling has inverted the bands.", "The magnetic orders were compared without spin–orbit coupling, which is strong on Ir, and can change which is lowest.", "r²SCAN can choose the wrong magnetic order, or give one to a crystal that really has none."], "caution": "The crystal's structure or ground state is in some doubt; see the notes after the results.", "structure": {"cell": {"a": 5.83, "b": 9.37, "c": 4.873, "beta": 94.4}, "sites": [["Ag", "4g", 0, 0.3484, 0], ["Ir", "2c", 0, 0, 0.5], ["F", "4i", 0.2748, 0, 0.3023], ["F", "8j", 0.1413, 0.1484, 0.742]], "relaxed_in": "r²SCAN", "starting_structure": "a calculated one, made by putting other elements into a structure from the Materials Project or the Crystallography Open Database and relaxing it with the learned potential PET-OMat"}, "ground_state": {"method": "r²SCAN", "program": "dft", "energy_above_hull_meV_per_atom": 0, "magnetic_order": "ferromagnetic", "kind_of_order_is_decided_in_this_method": false}, "notes_on_the_results": {"notes": ["A strained cell's electrons did not reach self-consistency.", "The remaining notes are on the crystal's structure and ground state.", "The crystal's relaxation began in space group P-31m with 9 atoms in the primitive cell, and didn't keep that symmetry.", "The magnetic order is undecided, since the lowest states are too close to rank with confidence.", "The gap depends on the order: in r²SCAN and on the same k-points, another state, with opposed spins and no net moment, has a gap that is 0.10 eV wider.", "Without a U, the gap in r²SCAN of a compound with moments on an open d shell can be several times too narrow.", "Spin–orbit coupling takes the ground state's largest spin moment from 0.49 to 0.33 μB."]}, "run_times": {"this_calculation": ["r²SCAN relaxation in a fixed cell for the elastic constants, 2 runs (18 atoms, 594 k-points, spin-polarised): 59 s (4 steps) and 85 s (6 steps) on one H100 GPU.", "r²SCAN relaxation in a fixed cell for the elastic constants, 4 runs (18 atoms, 594 k-points, spin-polarised): from 7.9 min (5 steps) to 51 min (17 steps) on 16 vCPUs (AMD EPYC), summing to 1.9 h.", "r²SCAN relaxation in a fixed cell for the elastic constants, with its SCF unconverged, 5 runs (18 atoms, 594 k-points, spin-polarised): 1.9 to 3.8 min each on one H100 GPU, summing to 15 min.", "r²SCAN relaxation in a fixed cell for the elastic constants, with its SCF unconverged, 2 runs (18 atoms, 594 k-points, spin-polarised): 13 to 14 min each on 16 vCPUs.", "Together these used 37 vCPU-hours and 17 min of an H100."]}}